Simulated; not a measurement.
{"formula": "Ru(TeO3)2", "space_group": "P2_1/c", "property": "phonon spectrum", "method": {"name": "harmonic phonons by finite displacements in r²SCAN", "program": "The DFT code for the forces and phonopy 4.13 for the interpolation, with our own scripts for the force constants and sums", "known_error": "In our tests of r²SCAN on magnetic insulators, mostly with a U, the highest optical frequency at Γ, without any longitudinal shift, was typically 1% from the measured one and at worst 35% (17 crystals), and the entropy, which lacks the spins' part, up to 22% too low (4)."}, "notes": ["The force constants are from frozen waves at 8 distinct wavevectors, on a superlattice that is at least 10 Å across.", "The LO–TO splitting is from Born charges and ε∞ found by perturbation theory with PBEsol+U, on the crystal as relaxed in PBEsol+U, with a U of 3.5 eV on Ru, so the longitudinal modes and the highest frequency are less sure than the rest.", "The sums over the modes are given whether or not the crystal survives to each temperature, and leave out anharmonicity, thermal expansion and the spins' part.", "An instability between the calculated wavevectors could be missed, as could a weak one to a uniform strain.", "The Debye temperature is that of a Debye spectrum with the same mean frequency, and can lie far from the usual one, which rests on the sound waves.", "Wavevectors q are in the reciprocal axes of the conventional cell.", "The values leave out spin–orbit coupling.", "The remaining notes are on the crystal's structure and ground state.", "The magnetic orders were compared without spin–orbit coupling, which is strong on Ru, and can change which is lowest.", "r²SCAN can choose the wrong magnetic order, or give one to a crystal that really has none."], "caution": "Some of these results are doubtful; see the notes after them.", "values": {"has_imaginary_modes": false, "highest_frequency_cm-1": 746, "optical_frequencies_at_gamma_cm-1": [53, 66, 86, 91, 101, 104, 115, 122, 124, 133, 172, 175, 175, 195, 200, 206, 224, 234, 248, 249, 267, 283, 290, 302, 318, 320, 329, 442, 453, 473, 482, 487, 495, 500, 502, 511, 535, 558, 569, 582, 594, 612, 620, 628, 630, 662, 719, 720, 725, 739, 744], "frequencies_at_zone_boundary_cm-1": {"q = (0, 1/2, 1/2)": [31, 31, 45, 45, 75, 75, 77, 77, 105, 105, 123, 123, 171, 171, 172, 172, 193, 193, 224, 224, 236, 236, 252, 252, 289, 289, 317, 317, 320, 320, 452, 452, 484, 484, 490, 490, 498, 498, 515, 515, 568, 568, 595, 595, 622, 622, 626, 626, 714, 714, 727, 727, 741, 741], "q = (0, 1/2, 0)": [34, 34, 49, 49, 75, 75, 82, 82, 108, 108, 111, 111, 167, 167, 175, 175, 196, 196, 224, 224, 244, 244, 249, 249, 294, 294, 316, 316, 320, 320, 449, 449, 475, 475, 490, 490, 508, 508, 538, 538, 565, 565, 588, 588, 616, 616, 641, 641, 708, 708, 730, 730, 740, 740], "q = (1/2, 0, 0)": [40, 55, 68, 72, 74, 76, 97, 100, 100, 106, 124, 128, 155, 169, 176, 193, 193, 194, 218, 228, 229, 235, 264, 264, 275, 276, 288, 300, 336, 351, 440, 456, 485, 491, 491, 496, 498, 505, 509, 528, 553, 565, 608, 613, 615, 622, 628, 657, 714, 715, 716, 730, 739, 746], "q = (0, 0, 1/2)": [40, 40, 48, 48, 65, 65, 88, 88, 109, 109, 116, 116, 149, 149, 187, 187, 197, 197, 224, 224, 231, 231, 263, 263, 290, 290, 319, 319, 324, 324, 448, 448, 480, 480, 487, 487, 505, 505, 540, 540, 560, 560, 589, 589, 618, 618, 646, 646, 707, 707, 730, 730, 740, 740], "q = (1/2, 1/2, 0)": [43, 43, 78, 78, 80, 80, 90, 90, 109, 109, 122, 122, 161, 161, 184, 184, 197, 197, 210, 210, 237, 237, 263, 263, 279, 279, 292, 292, 337, 337, 452, 452, 484, 484, 495, 495, 506, 506, 535, 535, 549, 549, 610, 610, 625, 625, 630, 630, 715, 715, 722, 722, 742, 742], "q = (1/2, 0, 1/2)": [57, 57, 63, 63, 73, 73, 86, 86, 111, 111, 127, 127, 162, 162, 177, 177, 203, 203, 214, 214, 236, 236, 263, 263, 278, 278, 291, 291, 337, 337, 456, 456, 489, 489, 493, 493, 501, 501, 532, 532, 548, 548, 610, 610, 617, 617, 641, 641, 714, 714, 729, 729, 741, 741], "q = (1/2, 1/2, 1/2)": [57, 57, 62, 62, 73, 73, 100, 100, 100, 100, 125, 125, 174, 174, 183, 183, 196, 196, 211, 211, 227, 227, 269, 269, 277, 277, 290, 290, 342, 342, 450, 450, 489, 489, 495, 495, 502, 502, 524, 524, 553, 553, 611, 611, 620, 620, 641, 641, 717, 717, 724, 724, 739, 739]}, "dispersion_cm-1": {"(ζ, 0, 0)": {"ζ = 0": [0, 0, 0, 53, 66, 86, 91, 101, 104, 115, 122, 124, 135, 172, 175, 175, 195, 203, 206, 224, 234, 248, 255, 267, 283, 302, 303, 318, 329, 344, 442, 453, 473, 484, 487, 495, 500, 511, 518, 535, 558, 569, 594, 599, 612, 628, 630, 662, 718, 720, 725, 729, 739, 744], "ζ = 1/4*": [41, 47, 65, 69, 73, 74, 93, 95, 98, 110, 112, 119, 156, 170, 171, 182, 192, 215, 216, 223, 235, 236, 260, 270, 272, 291, 296, 306, 336, 339, 450, 452, 479, 481, 487, 499, 500, 503, 527, 537, 551, 562, 605, 607, 612, 619, 627, 660, 703, 718, 729, 733, 742, 743], "ζ = 1/2": [40, 55, 68, 72, 74, 76, 97, 100, 100, 106, 124, 128, 155, 169, 176, 193, 193, 194, 218, 228, 229, 235, 264, 264, 275, 276, 288, 300, 336, 351, 440, 456, 485, 491, 491, 496, 498, 505, 509, 528, 553, 565, 608, 613, 615, 622, 628, 657, 714, 715, 716, 730, 739, 746]}, "(0, ζ, 0)": {"ζ = 0": [0, 0, 0, 53, 66, 87, 91, 101, 104, 115, 122, 124, 133, 172, 175, 176, 200, 203, 215, 224, 234, 249, 249, 267, 290, 294, 302, 319, 320, 329, 442, 453, 473, 482, 487, 500, 502, 511, 524, 535, 559, 569, 582, 596, 612, 620, 628, 662, 700, 719, 720, 735, 739, 744], "ζ = 1/4*": [19, 29, 30, 55, 62, 82, 86, 98, 105, 111, 114, 119, 151, 169, 173, 180, 199, 205, 212, 227, 238, 246, 246, 262, 291, 293, 310, 318, 319, 327, 445, 453, 474, 478, 491, 492, 502, 514, 530, 536, 560, 569, 583, 593, 614, 618, 631, 655, 703, 712, 727, 731, 738, 743], "ζ = 1/2": [34, 34, 49, 49, 75, 75, 82, 82, 108, 108, 111, 111, 167, 167, 175, 175, 196, 196, 224, 224, 244, 244, 249, 249, 294, 294, 316, 316, 320, 320, 449, 449, 475, 475, 490, 490, 508, 508, 538, 538, 565, 565, 588, 588, 616, 616, 641, 641, 708, 708, 730, 730, 740, 740]}, "(0, 0, ζ)": {"ζ = 0": [0, 0, 0, 53, 66, 86, 91, 101, 105, 115, 122, 124, 141, 172, 175, 175, 195, 200, 206, 224, 234, 248, 256, 267, 283, 302, 309, 318, 321, 329, 442, 453, 473, 483, 487, 495, 500, 511, 521, 535, 558, 582, 584, 594, 612, 628, 630, 662, 703, 719, 720, 725, 739, 744], "ζ = 1/4*": [19, 28, 31, 54, 58, 83, 90, 97, 107, 109, 118, 121, 143, 159, 180, 188, 195, 200, 210, 225, 233, 245, 253, 268, 285, 296, 316, 318, 320, 328, 444, 452, 475, 483, 485, 494, 500, 510, 527, 541, 554, 577, 584, 593, 614, 623, 637, 657, 704, 714, 722, 730, 738, 743], "ζ = 1/2": [40, 40, 48, 48, 65, 65, 88, 88, 109, 109, 116, 116, 149, 149, 187, 187, 197, 197, 224, 224, 231, 231, 263, 263, 290, 290, 319, 319, 324, 324, 448, 448, 480, 480, 487, 487, 505, 505, 540, 540, 560, 560, 589, 589, 618, 618, 646, 646, 707, 707, 730, 730, 740, 740]}}, "density_of_states": {"bin_width_cm-1": 40, "percent_of_modes": [2, 9, 10, 3, 9, 8, 6, 6, 4, 0, 0, 5, 10, 6, 3, 8, 1, 4, 7]}, "mean_frequency_cm-1": 360, "mean_frequency_by_element_cm-1": {"Ru": 262, "Te": 167, "O": 441}, "debye_temperature_of_the_mean_frequency_K": 691, "widest_gap_cm-1": 88, "branch_groups": [{"branches": 30, "range_cm-1": [0, 351], "kinetic_energy_percent": {"O": 49, "Te": 35, "Ru": 16}}, {"branches": 2, "range_cm-1": [439, 465], "kinetic_energy_percent": {"O": 92}}, {"branches": 16, "range_cm-1": [473, 662], "kinetic_energy_percent": {"O": 87}}, {"branches": 6, "range_cm-1": [678, 746], "kinetic_energy_percent": {"O": 93}}], "zero_point_energy_meV_per_atom": 67.0, "vibrational_free_energy_meV_per_atom": {"50 K": 66, "100 K": 64, "200 K": 53, "298 K": 34, "600 K": -59, "1000 K": -238}, "vibrational_entropy_J_per_K_mol_atoms": {"50 K": 2.6, "100 K": 6.9, "200 K": 14.9, "298 K": 21.7, "600 K": 36.5, "1000 K": 48.6}, "isochoric_heat_capacity_J_per_K_mol_atoms": {"50 K": 4.2, "100 K": 8.6, "200 K": 15.0, "298 K": 18.8, "600 K": 23.0, "1000 K": 24.2}, "isochoric_specific_heat_at_298_K_J_per_g_K": 0.374, "mean_on_site_force_constant_N_per_m": {"Ru": 558, "Te": 424, "O": 222}, "rms_displacement_along_one_axis_at_298_K_Å": null, "rms_displacement_along_one_axis_at_0_K_Å": null, "rms_displacement_by_axis_at_298_K_Å": null}, "structure": {"cell": {"a": 5.402, "b": 7.105, "c": 9.17, "beta": 123.76}, "sites": [["Ru", "2a", 0, 0, 0], ["Te", "4e", 0.3122, 0.1585, 0.7903], ["O", "4e", 0.1869, 0.0881, 0.2468], ["O", "4e", 0.2757, 0.7145, 0.5845], ["O", "4e", 0.3067, 0.1516, -0.0032]], "relaxed_in": "r²SCAN", "starting_structure": "a calculated one from the Open Quantum Materials Database"}, "ground_state": {"method": "r²SCAN", "program": "dft", "energy_above_hull_meV_per_atom": 39, "magnetic_order": "antiferromagnetic"}, "notes_on_the_results": {"notes": ["No mode is imaginary at the wavevectors that were calculated. Between them the interpolation dips to 18i cm⁻¹ in a few modes, which is probably its own error. Calculated directly at q = (1/6, 0, −1/3), where it gave 18i, the lowest mode is 24 cm⁻¹.", "The optical frequencies at Γ are without the shift of the longitudinal modes, which takes none above the highest.", "The zone's boundary is listed only where a wave doubles the cell. The softest mode there has 49% of its kinetic energy on Te, 29% on Ru and 22% on O.", "The displacements are unsettled and may be far off, and the sums at 50 to 200 K are less sure than the rest, since they rest on the longest waves, which the interpolation makes too soft.", "The forces are those of its calculated antiferromagnetic order at 0 K.", "The dispersion's lines are in the reciprocal axes of the conventional cell, and run from Γ up to the wave that doubles the primitive cell. A point with * is interpolated, which is least sure for the lowest branches, and can make a real mode imaginary. At ζ = 0 the longitudinal modes have their shift for that direction. Here the interpolation may well make the lowest modes too soft.", "The remaining notes are on the crystal's structure and ground state.", "Without a U, the gap in r²SCAN of a compound with moments on an open d shell can be several times too narrow."]}, "run_times": {"this_property": ["r²SCAN single point, 133 runs (spin-polarised): from 43 s (36 atoms, 96 k-points) to 3.5 min (72 atoms, 48 k-points) on 16 vCPUs (AMD EPYC), summing to 4.9 h.", "r²SCAN single point, 14 runs (108 atoms, 40 k-points, spin-polarised): 3.7 to 8.3 min each on 32 vCPUs, summing to 69 min.", "PBEsol+U single point, 3 runs (36 atoms, spin-polarised): from 8 s (24 k-points) to 21 s (72 k-points) on 16 vCPUs (AMD EPYC), summing to 41 s.", "PBEsol+U search for the lowest filling of the orbitals (36 atoms, 6 k-points, spin-polarised, light settings): 2.9 min on 4 vCPUs (AMD EPYC).", "PBEsol+U relaxation, 2 runs (36 atoms, 24 k-points, spin-polarised): 15 s (2 steps) and 32 s (11 steps) on 16 vCPUs (AMD EPYC).", "PBEsol+U single point with band energies, 2 runs (36 atoms, 72 k-points, spin-polarised): 28 s (bands at 15 k-points) and 45 s (bands at 54 k-points) on 16 vCPUs (AMD EPYC).", "PBEsol+U DFPT permittivity and Born charges with their ground state (36 atoms, 32 k-points, further k-points of its own for the field's response, spin-polarised): 82 s on 16 vCPUs (AMD EPYC).", "phonopy, phonon spectrum and thermal properties from given force constants (18 atoms): 11 s on 4 vCPUs (Intel Xeon).", "phonopy, phonon density of states from given force constants (18 atoms): 4 s on 4 vCPUs (Intel Xeon).", "phonopy, phonon dispersion from given force constants (18 atoms): 2 s on 4 vCPUs (Intel Xeon).", "Together these used 117 vCPU-hours."]}}